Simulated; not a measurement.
{"material": "amorphous SiO₂/largely crystalline HfO₂ with an oxide layer of 75% Ho and 25% Ge", "family": "dipole layers between amorphous silica and largely crystalline hafnia", "design": {"dopant": "Ho", "codopant": "Ge", "share": 25}, "added_cations_1e14_per_cm2": {"Ge": 1.81, "Ho": 5.44}, "method": "Learned potentials made this structure. NEP89 quenched the two films, and PET-MAD relaxed them, and then, with every mass set to 25 u, melted the middle of the stack at 5000 K, held it at 3200 K for 4.5 ps, cooled it to 1400 K in 9 ps and then to 100 K, and relaxed it. r²SCAN in our DFT code at 500 eV (PAW, Γ point, dipole correction) then relaxed it for up to 12 steps, towards 0.12 eV/Å. Atoms tagged 0 stayed where the potentials put them, and those tagged 2 moved as one body. The undoped stacks' and crystalline oxides' values were calculated beforehand in our DFT code, with the same PAW files. A threshold shift is the vacuum step of a blank, which is the same stack with a layer of HfO₂, less this stack's. The learned potential is poor for open 4f shells, so it melted Y in place of Ho, and only the DFT relaxation tells the two apart. There Ho is trivalent, with its 4f electrons held in the core, so their levels are left out of the gap.", "check_against_measurements": "This method missed its check: for six elements, differences between mean shifts were 0.32 V off, where 0.25 was allowed and predicting no change gives 0.44. That supports a large change's direction, and not its size. The other quantities are unchecked. No measured shift was compared for Ge. No measured shift was compared for Ho.", "limits": "There is no silicon channel, gate metal or fixed charge, and the layer was put at the interface by hand. The potentials have no explicit long-range electrostatics. PET-MAD's energies favour large dipoles more than r²SCAN's do, so it probably exaggerates differences between layers. The slab's free faces can set its gap. The melt's height is fixed by an assumed volume for each oxide, which the added thickness mostly repeats.", "note": "This is one small glass. Its step scatters from glass to glass by 0.6 to 1.2 V, depending on the layer, so only the mean of many is a prediction. A state's shares are as our DFT code divides it among the atoms, and another division would give other shares.", "caution": "Some of these results are doubtful; see the notes after them.", "zero_of_the_shifts": "The blank only adds HfO₂ to HfO₂, which should shift nothing, yet its vacuum step lies 0.26 ± 0.05 V from that of the stack with no layer, for an unknown cause. So the zero of these shifts is unsure by about that much, and those from the blank were mostly more negative than the measured ones.", "threshold_shift_of_all_cells_V": {"mean": -0.332, "standard_error": 0.077, "cells": 127, "mean_from_the_stack_with_no_layer": -0.067}, "r2SCAN": {"vacuum_step_hafnia_less_silica_eV": -0.122, "slab_gap_eV": 3.823, "highest_filled_state_shares": {"O": 0.94, "Si": 0.0, "Hf": 0.03, "Ge": 0.0, "Ho": 0.03}, "lowest_empty_state_shares": {"O": 0.65, "Si": 0.15, "Hf": 0.04, "Ge": 0.05, "Ho": 0.1}, "threshold_shift_V": -1.448, "largest_force_left_eV_per_angstrom": 0.119, "dopants": {"Ge": {"effective_coordination_number": 3.97, "oxygen_bond_angstrom": 1.753, "share_of_its_oxygens_on_Si": 0.38, "share_of_its_oxygens_on_Hf": 0.5}, "Ho": {"effective_coordination_number": 5.18, "oxygen_bond_angstrom": 2.245, "share_of_its_oxygens_on_Si": 0.15, "share_of_its_oxygens_on_Hf": 0.77}}, "Si_O_Si_bridges": 44, "oxygens_on_one_Si": 8, "O_O_bonds": 0}, "structure_from_the_learned_potentials": {"cell_angstrom": [10.5, 10.5, 29.0], "elements": "O Si Si O O Si Si O O Si O O O O O O Si Si O O O O O Si O O O O O Si O O Si Si Si O O O O O Si O Si O O Si O Si O O O O O O Si Si Si O Si O Si O O O O O Si Si Si O O O O O O O Hf O O Hf Hf O Hf O Hf O O Hf O O O Hf O O Hf O Hf O O Hf O O O O Hf O O O Hf Hf O O O Hf O Hf O Hf O O O Hf O Hf O Hf O O O Hf O O Hf O O Hf O Hf O O O Hf O O Ge O O Ho Ho Ge O Ho O O O Ho O O Ho O Ho O O O O", "tags": "011101101001001000001100111100000101100011010011010001100011010011011000122121121211212112122221111211222212211222212111211221121211122122112122111111111111111111111", "positions_angstrom": [[3.617, 1.126, 7.437], [0.336, 0.447, 11.45], [8.245, 1.312, 11.926], [8.144, 0.96, 10.332], [2.63, 7.328, 5.611], [4.715, 8.064, 12.312], [2.717, 1.852, 11.576], [6.095, 4.151, 5.848], [7.632, 8.193, 13.336], [1.507, 3.139, 6.233], [9.418, 0.23, 6.064], [1.701, 8.021, 10.016], [2.141, 4.634, 5.994], [0.182, 6.115, 6.056], [6.106, 3.246, 10.307], [10.441, 2.784, 5.901], [6.279, 2.517, 6.038], [1.749, 6.162, 6.387], [7.219, 9.412, 6.916], [8.988, 1.961, 7.987], [1.553, 2.942, 11.748], [1.882, 0.46, 11.997], [2.459, 2.173, 5.337], [8.832, 9.543, 7.017], [6.272, 4.671, 12.715], [4.091, 8.737, 10.93], [9.918, 6.964, 11.127], [1.328, 7.965, 12.711], [9.32, 8.074, 6.621], [2.61, 7.685, 8.706], [4.846, 8.746, 6.377], [6.202, 2.205, 7.637], [6.778, 5.261, 6.838], [6.872, 9.555, 13.657], [9.443, 6.507, 6.992], [0.199, 1.144, 9.975], [7.933, 2.874, 12.092], [1.699, 2.822, 7.828], [9.465, 6.393, 8.624], [7.808, 2.2, 5.586], [0.808, 4.345, 11.962], [5.695, 7.094, 11.356], [3.26, 8.761, 6.154], [10.489, 4.575, 10.55], [5.09, 1.649, 5.321], [9.194, 1.832, 6.362], [3.063, 1.704, 9.998], [0.625, 8.042, 11.228], [9.324, 9.931, 8.516], [7.99, 5.21, 10.741], [3.969, 6.852, 9.02], [2.619, 8.9, 7.632], [6.53, 4.688, 8.338], [7.273, 0.339, 12.742], [7.022, 4.036, 11.416], [3.077, 2.262, 8.464], [6.088, 8.315, 7.284], [6.265, 6.781, 6.793], [9.432, 5.754, 10.154], [3.81, 1.93, 12.744], [3.602, 1.123, 5.806], [3.903, 4.334, 15.878], [8.343, 5.433, 6.493], [1.749, 6.509, 7.994], [9.706, 9.488, 19.66], [1.018, 0.1, 14.971], [5.746, 3.326, 8.715], [9.29, 0.905, 9.187], [4.996, 7.7, 9.987], [5.972, 8.356, 8.916], [3.092, 10.142, 5.304], [4.138, 3.494, 8.564], [3.95, 8.791, 19.461], [0.371, 7.928, 21.673], [0.42, 9.68, 23.628], [9.303, 5.843, 15.44], [1.786, 9.678, 22.153], [6.825, 6.487, 15.7], [1.584, 2.824, 15.755], [7.034, 2.671, 22.171], [0.195, 7.702, 19.462], [5.623, 0.926, 21.683], [0.332, 4.466, 15.46], [4.325, 2.569, 20.081], [9.626, 4.422, 23.263], [3.84, 7.174, 13.334], [8.478, 9.675, 23.693], [1.002, 4.434, 19.383], [0.895, 4.986, 17.372], [8.146, 4.421, 21.884], [9.457, 2.93, 15.99], [7.034, 6.172, 22.171], [3.221, 9.676, 23.687], [8.48, 6.175, 23.693], [1.785, 2.677, 22.15], [8.873, 7.572, 17.781], [5.598, 7.853, 19.444], [6.837, 0.989, 17.631], [2.063, 5.41, 12.074], [7.038, 9.673, 22.167], [1.627, 9.919, 19.962], [3.575, 9.374, 16.224], [5.664, 2.671, 23.644], [5.619, 4.421, 21.685], [1.784, 6.178, 22.153], [2.9, 7.928, 21.869], [1.628, 0.963, 17.809], [8.149, 7.923, 21.88], [9.624, 7.924, 23.263], [8.367, 4.502, 19.664], [6.817, 5.959, 20.048], [5.62, 7.917, 21.684], [8.479, 2.671, 23.696], [9.627, 0.925, 23.262], [5.665, 6.17, 23.644], [2.695, 9.608, 18.227], [0.369, 4.426, 21.671], [7.525, 2.827, 16.907], [6.77, 3.076, 15.233], [9.772, 5.869, 19.63], [0.422, 2.677, 23.628], [0.317, 1.358, 16.246], [7.068, 2.824, 20.059], [4.368, 4.425, 23.265], [5.664, 9.674, 23.634], [4.96, 4.381, 19.526], [1.678, 6.251, 20.074], [2.903, 0.926, 21.867], [7.953, 4.766, 17.673], [4.368, 7.924, 23.265], [4.659, 6.26, 18.612], [6.718, 9.787, 19.999], [0.286, 0.959, 19.513], [2.899, 4.43, 21.869], [0.42, 6.175, 23.629], [5.69, 1.289, 19.543], [0.374, 0.931, 21.671], [4.369, 0.924, 23.264], [4.318, 0.608, 18.162], [1.53, 2.564, 20.062], [8.151, 0.924, 21.876], [5.376, 10.256, 16.551], [3.222, 2.676, 23.68], [3.222, 6.178, 23.684], [2.179, 6.577, 13.369], [5.241, 9.286, 13.248], [3.03, 4.321, 18.631], [7.737, 6.132, 13.798], [4.915, 3.33, 14.28], [8.19, 6.324, 16.76], [9.567, 0.81, 17.775], [2.984, 5.979, 17.098], [4.356, 1.364, 15.455], [6.124, 8.719, 17.678], [1.522, 7.979, 17.954], [8.144, 9.662, 18.205], [9.757, 3.142, 19.242], [5.647, 3.288, 17.974], [2.986, 0.09, 14.277], [1.79, 6.025, 14.953], [3.42, 2.59, 17.238], [9.778, 1.135, 12.454], [10.482, 4.453, 13.347], [6.849, 10.005, 15.196], [10.355, 9.438, 11.257]]}, "structure_after_r2SCAN": {"cell_angstrom": [10.5, 10.5, 29.0], "elements": "O Si Si O O Si Si O O Si O O O O O O Si Si O O O O O Si O O O O O Si O O Si Si Si O O O O O Si O Si O O Si O Si O O O O O O Si Si Si O Si O Si O O O O O Si Si Si O O O O O O O Hf O O Hf Hf O Hf O Hf O O Hf O O O Hf O O Hf O Hf O O Hf O O O O Hf O O O Hf Hf O O O Hf O Hf O Hf O O O Hf O Hf O Hf O O O Hf O O Hf O O Hf O Hf O O O Hf O O Ge O O Ho Ho Ge O Ho O O O Ho O O Ho O Ho O O O O", "tags": "011101101001001000001100111100000101100011010011010001100011010011011000122121121211212112122221111211222212211222212111211221121211122122112122111111111111111111111", "positions_angstrom": [[3.617, 1.126, 7.437], [0.397, 0.45, 11.4], [8.34, 1.376, 11.889], [8.202, 1.008, 10.308], [2.63, 7.328, 5.611], [4.86, 8.065, 12.293], [2.823, 1.816, 11.463], [6.095, 4.151, 5.848], [7.862, 8.225, 13.003], [1.507, 3.139, 6.233], [9.418, 0.23, 6.064], [1.708, 8.056, 9.994], [2.141, 4.634, 5.994], [0.182, 6.115, 6.056], [6.16, 3.206, 10.278], [10.441, 2.784, 5.901], [6.279, 2.517, 6.038], [1.749, 6.162, 6.387], [7.219, 9.412, 6.916], [8.988, 1.961, 7.987], [1.747, 2.989, 11.534], [1.946, 0.468, 11.895], [2.459, 2.173, 5.337], [8.832, 9.543, 7.017], [6.302, 4.698, 12.581], [4.16, 8.74, 10.946], [9.972, 6.936, 11.123], [1.388, 7.97, 12.654], [9.32, 8.074, 6.621], [2.61, 7.685, 8.706], [4.846, 8.746, 6.377], [6.202, 2.205, 7.637], [6.778, 5.261, 6.838], [7.12, 9.535, 13.496], [9.443, 6.507, 6.992], [0.256, 1.132, 9.914], [8.048, 2.938, 12.033], [1.699, 2.822, 7.828], [9.465, 6.393, 8.624], [7.808, 2.2, 5.586], [1.004, 4.392, 11.715], [5.766, 7.068, 11.301], [3.26, 8.761, 6.154], [10.633, 4.596, 10.334], [5.09, 1.649, 5.321], [9.194, 1.832, 6.362], [3.159, 1.571, 9.909], [0.643, 8.058, 11.215], [9.324, 9.931, 8.516], [8.082, 5.197, 10.708], [3.969, 6.852, 9.02], [2.619, 8.9, 7.632], [6.53, 4.688, 8.338], [7.348, 0.408, 12.66], [7.081, 4.031, 11.348], [3.077, 2.262, 8.464], [6.088, 8.315, 7.284], [6.265, 6.781, 6.793], [9.511, 5.745, 10.116], [3.948, 1.87, 12.575], [3.602, 1.123, 5.806], [4.021, 4.304, 15.579], [8.343, 5.433, 6.493], [1.749, 6.509, 7.994], [9.887, 9.491, 19.183], [1.15, 0.03, 14.609], [5.746, 3.326, 8.715], [9.327, 0.908, 9.17], [5.008, 7.688, 9.98], [5.972, 8.356, 8.916], [3.092, 10.142, 5.304], [4.138, 3.494, 8.564], [4.119, 8.72, 19.007], [0.582, 7.926, 21.203], [0.631, 9.677, 23.158], [9.455, 5.834, 15.044], [1.997, 9.675, 21.683], [6.999, 6.536, 15.286], [1.745, 2.785, 15.375], [7.246, 2.668, 21.702], [0.372, 7.7, 19.016], [5.834, 0.923, 21.213], [0.469, 4.423, 15.157], [4.508, 2.555, 19.61], [9.837, 4.42, 22.794], [3.929, 7.236, 13.293], [8.689, 9.673, 23.223], [1.188, 4.417, 18.993], [1.032, 4.963, 17.02], [8.357, 4.418, 21.415], [9.605, 2.912, 15.59], [7.245, 6.17, 21.701], [3.432, 9.673, 23.218], [8.691, 6.173, 23.223], [1.996, 2.674, 21.681], [9.061, 7.568, 17.358], [5.786, 7.82, 19.002], [6.993, 0.963, 17.248], [2.232, 5.492, 11.811], [7.249, 9.67, 21.697], [1.804, 9.886, 19.518], [3.751, 9.35, 15.829], [5.875, 2.669, 23.174], [5.83, 4.418, 21.215], [1.995, 6.175, 21.683], [3.112, 7.926, 21.399], [1.79, 0.924, 17.374], [8.36, 7.92, 21.41], [9.836, 7.922, 22.793], [8.567, 4.505, 19.22], [7.012, 5.955, 19.581], [5.831, 7.914, 21.215], [8.69, 2.668, 23.227], [9.838, 0.922, 22.792], [5.876, 6.167, 23.174], [2.864, 9.563, 17.809], [0.58, 4.424, 21.202], [7.688, 2.79, 16.527], [6.93, 2.969, 14.858], [9.95, 5.876, 19.225], [0.633, 2.675, 23.159], [0.462, 1.327, 15.834], [7.246, 2.834, 19.584], [4.579, 4.423, 22.796], [5.875, 9.671, 23.164], [5.171, 4.367, 19.085], [1.88, 6.259, 19.6], [3.114, 0.923, 21.397], [8.112, 4.761, 17.238], [4.579, 7.922, 22.796], [4.857, 6.228, 18.162], [6.928, 9.772, 19.538], [0.453, 0.943, 19.066], [3.11, 4.427, 21.399], [0.632, 6.173, 23.16], [5.885, 1.264, 19.113], [0.585, 0.928, 21.201], [4.58, 0.922, 22.794], [4.484, 0.558, 17.779], [1.733, 2.53, 19.589], [8.362, 0.921, 21.407], [5.556, 10.237, 16.18], [3.433, 2.674, 23.21], [3.433, 6.176, 23.215], [2.303, 6.578, 13.186], [5.462, 9.26, 13.201], [3.204, 4.315, 18.246], [7.932, 6.162, 13.434], [5.032, 3.309, 14.047], [8.351, 6.327, 16.358], [9.696, 0.83, 17.353], [3.12, 5.955, 16.776], [4.526, 1.344, 15.163], [6.305, 8.684, 17.264], [1.696, 7.95, 17.495], [8.322, 9.643, 17.733], [9.94, 3.126, 18.816], [5.804, 3.27, 17.522], [3.141, 0.053, 14.036], [1.92, 5.969, 14.726], [3.554, 2.552, 16.946], [9.877, 1.189, 12.402], [10.642, 4.494, 13.055], [7.23, 9.93, 15.039], [10.372, 9.452, 11.235]]}, "notes_on_the_results": {"known_limit": "Where our DFT code holds a lanthanide's 4f shell in the core, it uses pslibrary's PAW files with an added f projector. That projector was set by agreement with VASP, so a repeat in VASP isn't wholly independent. "}, "run_times": ["melt and quench of 2 cells with the learned potential PET-MAD, 64 runs (165 atoms): 2,125 to 6,753 s each on 4 vCPUs (AMD EPYC, Intel Xeon).", "r²SCAN relaxation in our DFT code, 128 runs (165 atoms): 125 to 867 s each on 16 vCPUs (AMD EPYC, Intel Xeon).", "HSE06 single point in our DFT code, 4 runs (165 atoms): 452 to 1,089 s each on 16 vCPUs (AMD EPYC, Intel Xeon)."]}